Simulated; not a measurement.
{"formula": "Y3Mg2In4", "space_group": "C2/m", "property": "orbital make-up of the electronic states", "method": {"name": "r²SCAN, with Löwdin's projections of the states", "program": "our DFT code", "known_error": "In our tests on 61 crystals, our DFT code and VASP agreed within 0.05 eV on a centre and 1 point on a share nine times in ten, but another choice of orbitals often changes a share by 10 to 60% of itself, and typically moves a centre by 0.1 eV, or by 0.3 for an early metal's d and 0.7 for a metal's p."}, "notes": ["Our DFT code projects the states on free atoms' orbitals, made orthogonal by Löwdin's method, and our own script averages over energy, so counts and shares are approximate.", "A shell's centre is the mean energy of the middle 80% of its filled states, over all its element's atoms, and its marks are the means around their 10% and 90% points. Its count includes its share of the bonds, so a formally empty shell has one too.", "Energies are from the Fermi level, and states are counted down to −17 eV. A shell may have gaps between its marks, so its centre is a mean and needn't be a level. Weight in a distant band can pull a mark far out, and the centre too.", "Densities of states are of both spins, and are converged to about 5%, except beside narrow peaks and in dips. Those at the Fermi level are averaged over about 0.1 eV, so beside a steep edge they take in its tail.", "The rest of the states lies in shells that aren't named, such as most elements' outer s, or in no orbital, as between the atoms. Most metals' empty p shells aren't projected on, so their neighbours' counts and shares take in part of that weight.", "The d shell of Y is wide enough to take in part of the neighbours' states, so its weight in the filled states and at the Fermi level can be too high.", "These states are calculated without spin–orbit coupling, which would split In 5p."], "values": {"filled_shells": {"Y 4d": {"electrons_per_atom": 2.2, "centre_eV": -1.65, "lower_mark_eV": -5.3, "upper_mark_eV": -0.2}, "In 5s": {"electrons_per_atom": 1.2, "centre_eV": -5.95, "lower_mark_eV": -7.7, "upper_mark_eV": -2.9}, "In 5p": {"electrons_per_atom": 2.6, "centre_eV": -2.27, "lower_mark_eV": -5.5, "upper_mark_eV": -0.6}}, "states_at_the_fermi_level_per_eV_per_atom": 0.5, "mean_states_per_eV_per_atom_in_ranges_from_the_fermi_level": {"−1.5 to 0 eV": 0.59, "−0.3 to 0 eV": 0.64, "0 to 0.3 eV": 0.48, "0 to 1.5 eV": 0.39}, "shares_at_the_fermi_level_percent": {"Y 4d": 62, "In 5p": 27, "In 5s": 1, "the rest": 9}, "states_at_the_fermi_level_per_eV_per_atom_of_its_element": {"Y 4d": 0.94, "In 5s": 0.016, "In 5p": 0.31}}, "structure": {"cell": {"a": 11.18, "b": 4.912, "c": 9.256, "beta": 117.25}, "sites": [["Y", "2a", 0, 0, 0], ["Y", "4i", 0.3369, 0, 0.3321], ["Mg", "4i", 0.384, 0, 0.7148], ["In", "4i", 0.0623, 0, 0.392], ["In", "4i", 0.2853, 0, 0.9452]], "relaxed_in": "r²SCAN", "starting_structure": "a calculated one from the Alexandria database"}, "ground_state": {"method": "r²SCAN", "program": "our DFT code", "energy_above_hull_meV_per_atom": 41, "magnetic_order": "none"}, "notes_on_the_results": {"notes": ["Within 1.5 eV of the Fermi level the density of states, per eV and atom and averaged over about 0.1 eV, is highest (0.79) at −1.45 eV. It stays above half of that from −2.38 to +0.53 eV, which reaches beyond those 1.5 eV. Within 1.5 eV of the Fermi level it is lowest (0.22) at +0.85 eV."]}, "run_times": {"this_property": ["Our DFT code, r²SCAN single point with density of states (9 atoms, 8×8×8 k-mesh, 16×16×16 k-mesh for the density of states): 77 s on 16 vCPUs (AMD EPYC)."]}}